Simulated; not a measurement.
{"formula": "Ca2Ge", "space_group": "Pnma", "property": "point defect", "of": {"defect": "Ca vacancy", "site": ["Ca", "4c", 0.0188, 0.25, 0.1768]}, "method": {"name": "HSE06 supercell at one k-point, with the atoms held where r²SCAN left them after a search in PBEsol, and corrected for its size", "program": "VASP 6.6.1, with our DFT code for the band gap and the permittivities, and pydefect 0.10.1 for the correction", "known_error": "This sort of defect wasn't checked systematically, but donors' levels deeper than 0.1 eV were 0.3 eV from measured ones on average, and anion vacancies' 0.5 eV."}, "notes": ["A shallow level's depth isn't the hybrid's own, since the model takes its mass and permittivity from the study in r²SCAN."], "caution": "Some of these results are doubtful; see the notes after them.", "values": {"host_band_gap_eV": 0.74, "stable_charges": [0, -1, -2], "transition_levels": [{"charges": "0/-1", "above_valence_band_eV": 0.0, "below_conduction_band_eV": 0.74, "kind": "shallow acceptor"}, {"charges": "-1/-2", "above_valence_band_eV": 0.04, "below_conduction_band_eV": 0.7, "kind": "shallow acceptor"}]}, "structure": {"cell": {"a": 7.654, "b": 4.832, "c": 9.015}, "sites": [["Ca", "4c", 0.0188, 0.25, 0.1768], ["Ca", "4c", 0.1531, 0.25, 0.5757], ["Ge", "4c", 0.2536, 0.25, 0.8966]], "relaxed_in": "r²SCAN", "starting_structure": "a calculated one from the Materials Project"}, "ground_state": {"method": "r²SCAN", "program": "our DFT code", "energy_above_hull_meV_per_atom": 0, "magnetic_order": "none"}, "notes_on_the_results": {"notes": ["Charges from +2 to −2 were calculated, in a supercell of 48 atoms whose images lie 11.8 Å apart. There, at one mean-value k-point, away from Γ, VASP relaxed 22 defect structures with PBEsol, and then, with r²SCAN, the best at each charge that the defect held. A relaxation stops, often at its first step in the second functional, once it is predicted to gain under 4 meV more in the first or 8 meV in the second, and that gain is counted. One that runs out of steps may have up to 50 meV left. The size correction (after Kumagai and Oba) uses a static permittivity of 23 to 27 by axis. Of two sites it is on the one that is lowest at a charge of −2, by 0.10 eV in PBEsol. Its other charges were started only there, and on another site its levels may differ.", "VASP then ran HSE06 on two of the defect's structures and on the perfect cell, with the atoms held. Those are the states that were stable in r²SCAN or might become so, and the hybrid hasn't tested any other charge. The valence-band top is the perfect cell's highest level, moved by r²SCAN's step from its k-point to the true top, and the gap of 0.7 eV is HSE06's by our DFT code.", "As the Fermi level rises through the gap, the defect's charge goes from 0 to −1, then −2. (0/−1) is shallow: no deeper state of its hole was found, and a hydrogen-like model with a calculated band mass of 0.39 free-electron masses binds it by under 0.01 eV. (−1/−2) is shallow: no deeper state of its hole was found, and a hydrogen-like model with a calculated band mass of 0.39 free-electron masses binds it by roughly 0.035 eV. No positive state was found to be stable in the gap.", "Counting from the valence-band top, the study from r²SCAN's energies, in the same gap, has (0/−1) shallow, under 0.01 eV from the valence-band top by a hydrogen-like model; (−1/−2) shallow, about 0.035 eV from the valence-band top by a hydrogen-like model.", "At a charge of −2, its 5 nearest Ge (at first 3.10 to 3.58 Å away) move about 0.25 Å outwards, and its 6 nearest Ca (at first 3.54 to 3.74 Å away) move by up to 0.4 Å inwards.", "In HSE06 some of the charge is in a band at a charge of −1, so that state is left out.", "At a charge of +2 at least one starting structure didn't settle, or rearranged the whole cell, and is left out. At a charge of 0 or above, the vacancy's holes can bond the anions around it in many ways. So further starting structures brought those anions together, or moved one towards the empty site. The most promising new structures, if any, were also relaxed in r²SCAN, and count where it finds them clearly lower. A still lower one isn't ruled out.", "These further numbers aren't settled. A state at a charge of −1 isn't counted, since some of the charge is in a band. If it is counted, then by HSE06's own states, at −1 and −2, (−1/−2) lies 0.26 eV above the valence-band top. The energy of so spread a hole depends on the cell. At its one k-point, the perfect crystal's highest filled level lies 0.12 eV below the valence-band top, and the hole gains up to 0.10 eV by exchange with itself.", "Another form of this crystal is 1 meV per atom lower, so this one may be unstable to a distortion that this supercell can't hold.", "The remaining notes are on the crystal's structure and ground state.", "At its size, the gap in r²SCAN is typically 20 to 40% too narrow, by our tests, and can be under half the real one."]}, "run_times": {"this_property": ["Our DFT code, r²SCAN single point (12 atoms, 45 k-points): 9 s on 4 vCPUs (AMD EPYC).", "Our DFT code, HSE06 single point with band energies (12 atoms, 54 k-points, bands at 3 k-points): 2.9 min on 16 vCPUs (AMD EPYC).", "Our DFT code, r²SCAN single point with band energies (12 atoms, 72 k-points, bands at 4 k-points): 10 s on 4 vCPUs (AMD EPYC).", "Our DFT code, r²SCAN DFPT Γ-point phonons, permittivity and Born charges with their ground state (12 atoms, 120 k-points, further k-points of its own for the field's response): 1.8 min on 16 vCPUs (AMD EPYC).", "pydefect, finite-size charge corrections, 22 runs: 2 to 3 s each on 4 vCPUs, summing to 45 s.", "Its runs, timed or not, include those on the perfect crystal, and the semilocal search for the defect's structures."]}}